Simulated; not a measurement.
{"material": "amorphous Si₇₅Zr₁₆P₉ oxide", "family": "silicate glasses and oxynitrides", "design": {"base": "Si", "second": "P", "second_percent": 9, "third": "Zr", "third_percent": 16, "fourth": null, "fourth_percent": 0, "nitrogen": 0}, "nominal_atomic_percent": {"O": 67.16, "P": 2.96, "Si": 24.63, "Zr": 5.25}, "method": "One cell of this glass, which learned potentials quenched from the melt and DFT then relaxed. One cell's values scatter about the glass's. Springs kept the hot anions from pairing. So fast a quench leaves more disorder than a real glass has, and the composition may really crystallise or unmix. VASP then calculated the cells in r²SCAN+rVV10 at one k-point, without spin. A cell counts as relaxed if no force is over 0.15 eV/Å. A learned potential proposes how the ions follow a strain or a field, and directions in which it slides are pinned. That can leave one cell's modulus a fifth too high. The moduli are Voigt's averages, an upper bound. Neighbours are counted within 1.32 times the cation's usual distance to its three nearest anions, and their means are over the cations. The mean bond length averages each kind of bond's median. The formation energy is from the elements' crystals and molecules, whose runs had their own cutoff and k-meshes, with no correction. The electrons' responses are plain r²SCAN's. The spectrum is of independent electrons on a finer mesh, with the empty bands raised by HSE06's shift. Tauc's line is fitted where α is 30,000 to 200,000 per cm, and no gap is given where it ends well below the cells' lowest transitions. The index is at 633 nm, from ε∞ in a finite field, with that spectrum's dispersion.", "check_against_measurements": {"summary": "Against measurements on dense films and bulk glasses of oxides and oxynitrides, this method's mean error, and its root-mean-square error in a change, were: density 1% low and 5% (45 cases); Young's modulus 18% low and 21% (29 cases); index 1% high and 3% (34 cases); dielectric constant κ 3% low and 37% (76 cases); Tauc gap 13% low and 23% (31 cases, and 1 with no value). Over amorphous materials of all sorts, they were 1% high and 2% for 50 bond lengths, and 1% high and 13% for 53 coordination numbers. No formation energy or thermal conductivity was compared.", "properties": {"density": {"bar": "met", "least_change_taken_as_resolved": "12%"}, "Young's modulus": {"bar": "missed, with an error in a change of 21% (23% among films), against a bar of 11% and 64% for predicting no change", "least_change_taken_as_resolved": "26%"}, "refractive index": {"bar": "missed, with an error in a change of 4.1% among films, against a bar of 3.5% and 19% for predicting no change", "least_change_taken_as_resolved": "7%"}, "dielectric constant κ": {"bar": "missed, with an error in a change of 37% (45% among films), against a bar of 15% and 90% for predicting no change", "least_change_taken_as_resolved": "57%"}, "Tauc gap": {"bar": "missed, with an error in a change of 23%, against a bar of 9% and 39% for predicting no change", "least_change_taken_as_resolved": "26%"}, "mean bond length": {"bar": "missed, with an error in a change of 2.7% among films, against a bar of 2% and 22% for predicting no change", "least_change_taken_as_resolved": "4%"}, "mean coordination number": {"bar": "missed, with an error in a change of 13% (15% among films), against a bar of 10% and 69% for predicting no change", "least_change_taken_as_resolved": "17%"}}}, "atoms_in_the_cell": {"O": 66, "P": 4, "Si": 24, "Zr": 4}, "density_g_per_cm3": 2.506, "youngs_modulus_gpa": 59.112, "mean_coordination": 4.25, "mean_bond_length_angstrom": 1.699, "formation_energy_ev_per_atom": -2.965, "bulk_modulus_gpa": 26.653, "shear_modulus_gpa": 26.148, "failures": [], "structure_from_the_learned_potential": {"cubic_cell_side_angstrom": 11.412, "positions_angstrom": {"O": [[7.443, 1.986, 5.091], [1.454, 9.008, 9.917], [10.351, 6.577, 6.706], [10.378, 9.144, 8.859], [7.294, 1.762, 2.489], [0.265, 2.112, 2.555], [6.023, 8.707, 2.84], [6.5, 11.132, 3.899], [6.401, 7.489, 6.364], [1.215, 3.595, 10.062], [4.197, 10.487, 2.638], [3.887, 4.363, 8.339], [3.782, 7.657, 6.389], [10.89, 6.368, 4.383], [0.443, 1.674, 11.409], [10.389, 3.683, 0.907], [2.021, 3.292, 1.016], [11.074, 8.704, 5.477], [3.255, 7.991, 0.079], [4.327, 1.89, 8.529], [7.889, 10.071, 8.044], [3.115, 5.668, 4.429], [5.919, 11.271, 9.522], [2.902, 1.801, 10.607], [1.175, 6.018, 2.435], [8.404, 9.535, 10.487], [7.537, 10.983, 1.089], [5.089, 1.94, 3.935], [11.343, 1.857, 8.411], [7.188, 1.882, 11.197], [5.272, 4.943, 5.853], [9.615, 0.168, 9.367], [5.705, 3.597, 10.139], [11.388, 4.485, 7.935], [2.588, 3.193, 3.563], [4.908, 9.414, 4.992], [3.276, 10.58, 0.085], [9.191, 2.775, 9.487], [4.882, 0.971, 0.888], [7.287, 6.461, 2.769], [5.357, 9.658, 7.504], [8.304, 4.972, 11.381], [8.083, 8.377, 1.307], [8.313, 4.243, 2.534], [9.039, 1.517, 7.153], [1.253, 9.527, 1.074], [7.229, 3.386, 7.432], [7.83, 5.172, 4.818], [5.918, 4.458, 3.274], [11.396, 6.779, 9.105], [4.203, 5.744, 10.59], [3.972, 2.796, 6.268], [10.009, 6.012, 1.844], [10.022, 10.125, 1.123], [8.966, 5.479, 8.527], [2.571, 7.84, 3.828], [9.445, 1.312, 1.131], [6.243, 5.585, 8.753], [2.501, 0.913, 2.058], [6.528, 0.711, 7.147], [1.318, 6.84, 6.029], [5.779, 7.21, 0.674], [3.71, 6.15, 1.833], [11.055, 8.207, 2.564], [2.088, 2.855, 7.704], [10.898, 8.035, 11.29]], "P": [[7.301, 5.047, 3.402], [11.24, 7.272, 5.636], [1.721, 2.543, 11.101], [3.636, 2.931, 7.719]], "Si": [[1.884, 2.354, 2.432], [10.493, 5.824, 8.151], [5.193, 8.551, 6.327], [7.52, 1.932, 6.711], [5.404, 9.99, 3.586], [3.708, 0.031, 1.433], [2.321, 9.296, 11.288], [9.762, 1.565, 8.594], [7.815, 1.177, 1.09], [6.402, 10.776, 8.06], [10.779, 2.153, 1.196], [11.398, 8.262, 9.759], [0.747, 3.221, 8.517], [9.075, 10.076, 9.133], [2.76, 7.1, 5.303], [8.504, 9.785, 0.649], [9.233, 4.743, 1.25], [4.972, 4.879, 9.465], [6.573, 1.343, 3.866], [11.121, 6.632, 2.794], [11.155, 8.991, 1.177], [6.757, 7.701, 1.869], [4.243, 6.782, 0.42], [2.633, 6.41, 2.99]], "Zr": [[4.353, 3.682, 4.48], [6.826, 5.531, 6.65], [7.808, 4.131, 9.628], [5.267, 1.488, 10.435]]}}, "structure_relaxed_by_dft": {"cubic_cell_side_angstrom": 11.37, "positions_angstrom": {"O": [[7.392, 1.984, 5.066], [1.484, 8.938, 9.872], [10.282, 6.526, 6.681], [10.367, 9.093, 8.805], [7.273, 1.766, 2.458], [0.261, 2.126, 2.532], [5.945, 8.609, 2.875], [6.493, 11.07, 3.852], [6.383, 7.462, 6.356], [1.227, 3.585, 9.999], [4.179, 10.439, 2.629], [3.852, 4.341, 8.292], [3.756, 7.625, 6.397], [10.837, 6.368, 4.364], [0.46, 1.671, 11.349], [10.382, 3.704, 0.862], [2.021, 3.304, 0.996], [10.949, 8.685, 5.5], [3.245, 7.981, 0.166], [4.321, 1.874, 8.481], [7.867, 10.0, 7.99], [3.089, 5.641, 4.452], [5.95, 11.242, 9.513], [2.915, 1.809, 10.569], [1.175, 6.01, 2.42], [8.382, 9.43, 10.432], [7.482, 10.981, 0.987], [5.051, 1.911, 3.887], [11.317, 1.805, 8.384], [7.164, 1.967, 11.119], [5.287, 4.927, 5.82], [9.552, 0.143, 9.352], [5.629, 3.595, 10.122], [11.326, 4.436, 7.875], [2.578, 3.236, 3.539], [4.887, 9.406, 5.018], [3.291, 10.567, 0.068], [9.19, 2.759, 9.466], [4.893, 0.994, 0.907], [7.29, 6.414, 2.765], [5.316, 9.602, 7.535], [8.25, 4.964, 11.351], [8.034, 8.386, 1.347], [8.351, 4.219, 2.544], [8.997, 1.494, 7.133], [1.242, 9.567, 1.045], [7.173, 3.341, 7.438], [7.842, 5.137, 4.82], [5.952, 4.402, 3.262], [11.333, 6.714, 9.085], [4.138, 5.752, 10.536], [3.975, 2.784, 6.225], [9.974, 6.035, 1.818], [9.966, 10.12, 1.107], [8.896, 5.417, 8.496], [2.574, 7.818, 3.822], [9.409, 1.335, 1.082], [6.205, 5.561, 8.729], [2.498, 0.931, 2.047], [6.492, 0.676, 7.099], [1.28, 6.855, 6.02], [5.771, 7.156, 0.679], [3.719, 6.088, 1.853], [11.044, 8.22, 2.564], [2.083, 2.82, 7.647], [10.875, 8.021, 11.257]], "P": [[7.325, 5.008, 3.404], [11.155, 7.259, 5.629], [1.728, 2.548, 11.049], [3.624, 2.907, 7.669]], "Si": [[1.88, 2.369, 2.422], [10.424, 5.767, 8.123], [5.166, 8.517, 6.336], [7.48, 1.908, 6.687], [5.374, 9.934, 3.588], [3.709, 0.047, 1.434], [2.33, 9.279, 11.248], [9.731, 1.535, 8.571], [7.782, 1.211, 1.042], [6.386, 10.72, 8.043], [10.746, 2.166, 1.167], [0.006, 8.208, 9.72], [0.743, 3.184, 8.462], [9.047, 10.0, 9.086], [2.733, 7.081, 5.305], [8.454, 9.759, 0.625], [9.22, 4.748, 1.233], [4.916, 4.877, 9.426], [6.545, 1.327, 3.826], [11.085, 6.641, 2.778], [11.115, 9.003, 1.171], [6.73, 7.654, 1.887], [4.225, 6.75, 0.44], [2.633, 6.376, 2.996]], "Zr": [[4.363, 3.67, 4.448], [6.836, 5.513, 6.651], [7.747, 4.055, 9.634], [5.225, 1.493, 10.394]]}}, "run_times": ["melt and quench on the learned potential PET-MAD-S 1.6 (with VASP's single points, to correct its pressure), 6 runs (97 to 101 atoms): 7,347 to 10,312 s each on 4 vCPUs (AMD EPYC).", "r²SCAN+rVV10 relaxation in VASP, 6 runs (97 to 101 atoms): 324 to 830 s each on 16 vCPUs (AMD EPYC, Intel Xeon).", "r²SCAN response to a field in VASP, 4 runs (97 to 101 atoms): 2,594 to 3,240 s each on 16 vCPUs (AMD EPYC).", "r²SCAN response to a field in VASP (again, by damped steps, as the Born charges had missed their sum rule), 3 runs (97 to 101 atoms): 2,060 to 2,912 s each on 16 vCPUs (AMD EPYC, Intel Xeon).", "r²SCAN+rVV10 force constants in VASP, 4 runs (97 to 101 atoms): 548 to 1,444 s each on 16 vCPUs (AMD EPYC, Intel Xeon).", "r²SCAN+rVV10 elastic constants in VASP, 6 runs (97 to 101 atoms): 874 to 1,283 s each on 16 vCPUs (AMD EPYC).", "HSE06 levels in VASP, 4 runs (97 to 101 atoms): 173 to 775 s each on 16 vCPUs (AMD EPYC, Intel Xeon).", "r²SCAN optical spectrum in VASP, 4 runs (97 to 101 atoms): 607 to 890 s each on 16 vCPUs (AMD EPYC)."]}